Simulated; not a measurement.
{"series": "on α-cristobalite SiO₂(101) with 4.9 single silanols per nm²: first SiCl₄ binds at O–H and loses Cl as HCl; and in this step H₂O replaces the grafted group's Cl with OH, releasing HCl, with or without a helper, whose own adsorption counts in energies from the gas", "what_changes": "the helping molecule", "about": "These values are gathered from the members' own records, and the series may have further members that aren't given here. A pair of members is compared in the methods that have both. The methods disagree on it if two put it in opposite orders, each by more than any stated margin, and it's otherwise too close to tell if one is within that margin. Signs are counted likewise. A percentage is null where the mean size is within the margin. Agreement between methods doesn't show that they're right.", "quantities": [{"quantity": "the barrier from the lowest earlier minimum on the surface to the saddle, in eV", "methods_and_checks": ["Plane-wave PAW DFT on slabs in the DFT code, with no zero-point terms. A learned potential proposed the structures, r²SCAN+rVV10 converged them, and any other method is a single point on those. This sort of step missed our check against measurements. Against 4 measured apparent activation energies, of silanes with silica's OH and of water with Al–CH₃, with zero-point terms added, r²SCAN+rVV10 was off by 0.27 eV on average (31% of their mean size), and too low in 2. On the same structures the error was 0.26 eV (30%) in HSE06-D3(BJ), 0.28 eV (33%) in rev-vdW-DF2, 0.48 eV (56%) in RPBE. Of 5 differences over 0.3 eV between those cases, r²SCAN+rVV10 had the right sign in 3, and was off by 0.45 eV (55%) on average. One reference was measured in supercritical CO₂, and one is our slope through two measured rates. No barrier of a metal precursor, or on a nitride, was checked. As a rough test of energies, one molecule's ligand exchanges in r²SCAN+rVV10 released this share of a whole cycle's measured heat, which includes the film's condensation: 72% for Al₂O₃. RPBE has no dispersion term, so can put a state that dispersion binds, as it does a large adsorbed molecule, far too high. The methods' agreement is therefore also counted without it. A value “on a cluster” is a hybrid's on the slab, corrected to the named method on a cluster that is cut from it, and so isn't independent of that hybrid's."], "members": [{"member": "none", "note": "Its own record lists a doubt.", "r²SCAN+rVV10": 0.68, "CCSD(T) on a cluster": 0.92, "HSE06-D3(BJ)": 0.8, "rev-vdW-DF2": 0.75, "RPBE": 1.15, "ωB97M-V": 0.81}, {"member": "one H₂O from the gas, which passes the proton on", "note": "Its own record lists a doubt.", "r²SCAN+rVV10": 0.62, "CCSD(T) on a cluster": 0.76, "HSE06-D3(BJ)": 0.67, "rev-vdW-DF2": 0.64, "RPBE": 0.84, "ωB97M-V": 0.65}], "agreement": {"margin": 0.03, "all methods but CCSD(T) on a cluster and RPBE": {"on_each_member's_sign": {"agree": 2, "disagree": 0}, "on_each_pair's_order": {"agree": 1, "disagree": 0}}, "all methods": {"on_each_member's_sign": {"agree": 2, "disagree": 0}, "on_each_pair's_order": {"agree": 1, "disagree": 0}}, "HSE06-D3(BJ) against r²SCAN+rVV10": {"on_each_member's_sign": {"agree": 2, "disagree": 0}, "on_each_pair's_order": {"agree": 1, "disagree": 0}, "mean_difference": 0.085, "mean_absolute_difference_as_percent_of_the_mean_size": 13.1, "mean_absolute_difference_in_changes_between_members_as_percent_of_their_mean_size": 116.7}, "rev-vdW-DF2 against r²SCAN+rVV10": {"on_each_member's_sign": {"agree": 2, "disagree": 0}, "on_each_pair's_order": {"agree": 1, "disagree": 0}, "mean_difference": 0.045, "mean_absolute_difference_as_percent_of_the_mean_size": 6.9, "mean_absolute_difference_in_changes_between_members_as_percent_of_their_mean_size": 83.3}, "ωB97M-V against r²SCAN+rVV10": {"on_each_member's_sign": {"agree": 2, "disagree": 0}, "on_each_pair's_order": {"agree": 1, "disagree": 0}, "mean_difference": 0.08, "mean_absolute_difference_as_percent_of_the_mean_size": 12.3, "mean_absolute_difference_in_changes_between_members_as_percent_of_their_mean_size": 166.7}, "CCSD(T) on a cluster against r²SCAN+rVV10": {"on_each_member's_sign": {"agree": 2, "disagree": 0}, "on_each_pair's_order": {"agree": 1, "disagree": 0}, "mean_difference": 0.19, "mean_absolute_difference_as_percent_of_the_mean_size": 29.2, "mean_absolute_difference_in_changes_between_members_as_percent_of_their_mean_size": 166.7}, "RPBE against r²SCAN+rVV10": {"on_each_member's_sign": {"agree": 2, "disagree": 0}, "on_each_pair's_order": {"agree": 1, "disagree": 0}, "mean_difference": 0.345, "mean_absolute_difference_as_percent_of_the_mean_size": 53.1, "mean_absolute_difference_in_changes_between_members_as_percent_of_their_mean_size": 416.7}}}, {"quantity": "the largest rise on the whole way from the reactants to the products, any desorption included, in eV", "methods_and_checks": ["Plane-wave PAW DFT on slabs in the DFT code, with no zero-point terms. A learned potential proposed the structures, r²SCAN+rVV10 converged them, and any other method is a single point on those. This sort of step missed our check against measurements. Against 4 measured apparent activation energies, of silanes with silica's OH and of water with Al–CH₃, with zero-point terms added, r²SCAN+rVV10 was off by 0.27 eV on average (31% of their mean size), and too low in 2. On the same structures the error was 0.26 eV (30%) in HSE06-D3(BJ), 0.28 eV (33%) in rev-vdW-DF2, 0.48 eV (56%) in RPBE. Of 5 differences over 0.3 eV between those cases, r²SCAN+rVV10 had the right sign in 3, and was off by 0.45 eV (55%) on average. One reference was measured in supercritical CO₂, and one is our slope through two measured rates. No barrier of a metal precursor, or on a nitride, was checked. As a rough test of energies, one molecule's ligand exchanges in r²SCAN+rVV10 released this share of a whole cycle's measured heat, which includes the film's condensation: 72% for Al₂O₃. RPBE has no dispersion term, so can put a state that dispersion binds, as it does a large adsorbed molecule, far too high. The methods' agreement is therefore also counted without it. A value “on a cluster” is a hybrid's on the slab, corrected to the named method on a cluster that is cut from it, and so isn't independent of that hybrid's."], "members": [{"member": "none", "note": "Its own record lists a doubt.", "r²SCAN+rVV10": 0.68, "CCSD(T) on a cluster": 0.92, "HSE06-D3(BJ)": 0.8, "rev-vdW-DF2": 0.75, "RPBE": 1.15, "ωB97M-V": 0.81}, {"member": "one H₂O from the gas, which passes the proton on", "note": "Its own record lists a doubt.", "r²SCAN+rVV10": 1.41, "CCSD(T) on a cluster": 1.21, "HSE06-D3(BJ)": 1.41, "rev-vdW-DF2": 1.33, "RPBE": 0.84, "ωB97M-V": 1.26}], "agreement": {"margin": 0.03, "all methods but CCSD(T) on a cluster and RPBE": {"on_each_member's_sign": {"agree": 2, "disagree": 0}, "on_each_pair's_order": {"agree": 1, "disagree": 0}}, "all methods": {"on_each_member's_sign": {"agree": 2, "disagree": 0}, "on_each_pair's_order": {"agree": 0, "disagree": 1}}, "HSE06-D3(BJ) against r²SCAN+rVV10": {"on_each_member's_sign": {"agree": 2, "disagree": 0}, "on_each_pair's_order": {"agree": 1, "disagree": 0}, "mean_difference": 0.06, "mean_absolute_difference_as_percent_of_the_mean_size": 5.7, "mean_absolute_difference_in_changes_between_members_as_percent_of_their_mean_size": 16.4}, "rev-vdW-DF2 against r²SCAN+rVV10": {"on_each_member's_sign": {"agree": 2, "disagree": 0}, "on_each_pair's_order": {"agree": 1, "disagree": 0}, "mean_difference": -0.005, "mean_absolute_difference_as_percent_of_the_mean_size": 7.2, "mean_absolute_difference_in_changes_between_members_as_percent_of_their_mean_size": 20.5}, "ωB97M-V against r²SCAN+rVV10": {"on_each_member's_sign": {"agree": 2, "disagree": 0}, "on_each_pair's_order": {"agree": 1, "disagree": 0}, "mean_difference": -0.01, "mean_absolute_difference_as_percent_of_the_mean_size": 13.4, "mean_absolute_difference_in_changes_between_members_as_percent_of_their_mean_size": 38.4}, "CCSD(T) on a cluster against r²SCAN+rVV10": {"on_each_member's_sign": {"agree": 2, "disagree": 0}, "on_each_pair's_order": {"agree": 1, "disagree": 0}, "mean_difference": 0.02, "mean_absolute_difference_as_percent_of_the_mean_size": 21.1, "mean_absolute_difference_in_changes_between_members_as_percent_of_their_mean_size": 60.3}, "RPBE against r²SCAN+rVV10": {"on_each_member's_sign": {"agree": 2, "disagree": 0}, "on_each_pair's_order": {"agree": 0, "disagree": 1}, "mean_difference": -0.05, "mean_absolute_difference_as_percent_of_the_mean_size": 49.8, "mean_absolute_difference_in_changes_between_members_as_percent_of_their_mean_size": 142.5}}}, {"quantity": "the saddle's energy from the gas, in eV", "methods_and_checks": ["Plane-wave PAW DFT on slabs in the DFT code, with no zero-point terms. A learned potential proposed the structures, r²SCAN+rVV10 converged them, and any other method is a single point on those. This sort of step missed our check against measurements. Against 4 measured apparent activation energies, of silanes with silica's OH and of water with Al–CH₃, with zero-point terms added, r²SCAN+rVV10 was off by 0.27 eV on average (31% of their mean size), and too low in 2. On the same structures the error was 0.26 eV (30%) in HSE06-D3(BJ), 0.28 eV (33%) in rev-vdW-DF2, 0.48 eV (56%) in RPBE. Of 5 differences over 0.3 eV between those cases, r²SCAN+rVV10 had the right sign in 3, and was off by 0.45 eV (55%) on average. One reference was measured in supercritical CO₂, and one is our slope through two measured rates. No barrier of a metal precursor, or on a nitride, was checked. As a rough test of energies, one molecule's ligand exchanges in r²SCAN+rVV10 released this share of a whole cycle's measured heat, which includes the film's condensation: 72% for Al₂O₃. RPBE has no dispersion term, so can put a state that dispersion binds, as it does a large adsorbed molecule, far too high. The methods' agreement is therefore also counted without it. A value “on a cluster” is a hybrid's on the slab, corrected to the named method on a cluster that is cut from it, and so isn't independent of that hybrid's."], "members": [{"member": "none", "note": "Its own record lists a doubt.", "r²SCAN+rVV10": -0.06, "CCSD(T) on a cluster": 0.24, "HSE06-D3(BJ)": 0.07, "rev-vdW-DF2": 0.06, "RPBE": 0.76, "ωB97M-V": 0.14}, {"member": "one H₂O from the gas, which passes the proton on", "note": "Its own record lists a doubt.", "r²SCAN+rVV10": -0.93, "CCSD(T) on a cluster": -0.6, "HSE06-D3(BJ)": -0.8, "rev-vdW-DF2": -0.78, "RPBE": 0.14, "ωB97M-V": -0.72}], "agreement": {"margin": 0.03, "all methods but CCSD(T) on a cluster and RPBE": {"on_each_member's_sign": {"agree": 1, "disagree": 1}, "on_each_pair's_order": {"agree": 1, "disagree": 0}}, "all methods": {"on_each_member's_sign": {"agree": 0, "disagree": 2}, "on_each_pair's_order": {"agree": 1, "disagree": 0}}, "HSE06-D3(BJ) against r²SCAN+rVV10": {"on_each_member's_sign": {"agree": 1, "disagree": 1}, "on_each_pair's_order": {"agree": 1, "disagree": 0}, "mean_difference": 0.13, "mean_absolute_difference_as_percent_of_the_mean_size": 26.3, "mean_absolute_difference_in_changes_between_members_as_percent_of_their_mean_size": 0.0}, "rev-vdW-DF2 against r²SCAN+rVV10": {"on_each_member's_sign": {"agree": 1, "disagree": 1}, "on_each_pair's_order": {"agree": 1, "disagree": 0}, "mean_difference": 0.135, "mean_absolute_difference_as_percent_of_the_mean_size": 27.3, "mean_absolute_difference_in_changes_between_members_as_percent_of_their_mean_size": 3.4}, "ωB97M-V against r²SCAN+rVV10": {"on_each_member's_sign": {"agree": 1, "disagree": 1}, "on_each_pair's_order": {"agree": 1, "disagree": 0}, "mean_difference": 0.205, "mean_absolute_difference_as_percent_of_the_mean_size": 41.4, "mean_absolute_difference_in_changes_between_members_as_percent_of_their_mean_size": 1.1}, "CCSD(T) on a cluster against r²SCAN+rVV10": {"on_each_member's_sign": {"agree": 1, "disagree": 1}, "on_each_pair's_order": {"agree": 1, "disagree": 0}, "mean_difference": 0.315, "mean_absolute_difference_as_percent_of_the_mean_size": 63.6, "mean_absolute_difference_in_changes_between_members_as_percent_of_their_mean_size": 3.4}, "RPBE against r²SCAN+rVV10": {"on_each_member's_sign": {"agree": 0, "disagree": 2}, "on_each_pair's_order": {"agree": 1, "disagree": 0}, "mean_difference": 0.945, "mean_absolute_difference_as_percent_of_the_mean_size": 190.9, "mean_absolute_difference_in_changes_between_members_as_percent_of_their_mean_size": 28.7}}}, {"quantity": "the adsorption energy, in eV", "methods_and_checks": ["Plane-wave PAW DFT on slabs in the DFT code, with no zero-point terms. A learned potential proposed the structures, r²SCAN+rVV10 converged them, and any other method is a single point on those. This sort of step missed our check against measurements. Against 4 measured apparent activation energies, of silanes with silica's OH and of water with Al–CH₃, with zero-point terms added, r²SCAN+rVV10 was off by 0.27 eV on average (31% of their mean size), and too low in 2. On the same structures the error was 0.26 eV (30%) in HSE06-D3(BJ), 0.28 eV (33%) in rev-vdW-DF2, 0.48 eV (56%) in RPBE. Of 5 differences over 0.3 eV between those cases, r²SCAN+rVV10 had the right sign in 3, and was off by 0.45 eV (55%) on average. One reference was measured in supercritical CO₂, and one is our slope through two measured rates. No barrier of a metal precursor, or on a nitride, was checked. As a rough test of energies, one molecule's ligand exchanges in r²SCAN+rVV10 released this share of a whole cycle's measured heat, which includes the film's condensation: 72% for Al₂O₃. RPBE has no dispersion term, so can put a state that dispersion binds, as it does a large adsorbed molecule, far too high. The methods' agreement is therefore also counted without it. A value “on a cluster” is a hybrid's on the slab, corrected to the named method on a cluster that is cut from it, and so isn't independent of that hybrid's."], "members": [{"member": "none", "note": "Its own record lists a doubt.", "r²SCAN+rVV10": -0.74, "CCSD(T) on a cluster": -0.68, "HSE06-D3(BJ)": -0.73, "rev-vdW-DF2": -0.69, "RPBE": -0.39, "ωB97M-V": -0.67}, {"member": "one H₂O from the gas, which passes the proton on", "note": "Its own record lists a doubt.", "r²SCAN+rVV10": -1.54, "CCSD(T) on a cluster": -1.36, "HSE06-D3(BJ)": -1.46, "rev-vdW-DF2": -1.42, "RPBE": -0.71, "ωB97M-V": -1.37}], "agreement": {"margin": 0.03, "all methods but CCSD(T) on a cluster and RPBE": {"on_each_member's_sign": {"agree": 2, "disagree": 0}, "on_each_pair's_order": {"agree": 1, "disagree": 0}}, "all methods": {"on_each_member's_sign": {"agree": 2, "disagree": 0}, "on_each_pair's_order": {"agree": 1, "disagree": 0}}, "HSE06-D3(BJ) against r²SCAN+rVV10": {"on_each_member's_sign": {"agree": 2, "disagree": 0}, "on_each_pair's_order": {"agree": 1, "disagree": 0}, "mean_difference": 0.045, "mean_absolute_difference_as_percent_of_the_mean_size": 3.9, "mean_absolute_difference_in_changes_between_members_as_percent_of_their_mean_size": 8.8}, "rev-vdW-DF2 against r²SCAN+rVV10": {"on_each_member's_sign": {"agree": 2, "disagree": 0}, "on_each_pair's_order": {"agree": 1, "disagree": 0}, "mean_difference": 0.085, "mean_absolute_difference_as_percent_of_the_mean_size": 7.5, "mean_absolute_difference_in_changes_between_members_as_percent_of_their_mean_size": 8.8}, "ωB97M-V against r²SCAN+rVV10": {"on_each_member's_sign": {"agree": 2, "disagree": 0}, "on_each_pair's_order": {"agree": 1, "disagree": 0}, "mean_difference": 0.12, "mean_absolute_difference_as_percent_of_the_mean_size": 10.5, "mean_absolute_difference_in_changes_between_members_as_percent_of_their_mean_size": 12.5}, "CCSD(T) on a cluster against r²SCAN+rVV10": {"on_each_member's_sign": {"agree": 2, "disagree": 0}, "on_each_pair's_order": {"agree": 1, "disagree": 0}, "mean_difference": 0.12, "mean_absolute_difference_as_percent_of_the_mean_size": 10.5, "mean_absolute_difference_in_changes_between_members_as_percent_of_their_mean_size": 15.0}, "RPBE against r²SCAN+rVV10": {"on_each_member's_sign": {"agree": 2, "disagree": 0}, "on_each_pair's_order": {"agree": 1, "disagree": 0}, "mean_difference": 0.59, "mean_absolute_difference_as_percent_of_the_mean_size": 51.8, "mean_absolute_difference_in_changes_between_members_as_percent_of_their_mean_size": 60.0}}}, {"quantity": "the reaction energy, in eV", "methods_and_checks": ["Plane-wave PAW DFT on slabs in the DFT code, with no zero-point terms. A learned potential proposed the structures, r²SCAN+rVV10 converged them, and any other method is a single point on those. This sort of step missed our check against measurements. Against 4 measured apparent activation energies, of silanes with silica's OH and of water with Al–CH₃, with zero-point terms added, r²SCAN+rVV10 was off by 0.27 eV on average (31% of their mean size), and too low in 2. On the same structures the error was 0.26 eV (30%) in HSE06-D3(BJ), 0.28 eV (33%) in rev-vdW-DF2, 0.48 eV (56%) in RPBE. Of 5 differences over 0.3 eV between those cases, r²SCAN+rVV10 had the right sign in 3, and was off by 0.45 eV (55%) on average. One reference was measured in supercritical CO₂, and one is our slope through two measured rates. No barrier of a metal precursor, or on a nitride, was checked. As a rough test of energies, one molecule's ligand exchanges in r²SCAN+rVV10 released this share of a whole cycle's measured heat, which includes the film's condensation: 72% for Al₂O₃. RPBE has no dispersion term, so can put a state that dispersion binds, as it does a large adsorbed molecule, far too high. The methods' agreement is therefore also counted without it. A value “on a cluster” is a hybrid's on the slab, corrected to the named method on a cluster that is cut from it, and so isn't independent of that hybrid's."], "members": [{"member": "none", "note": "Its own record lists a doubt.", "r²SCAN+rVV10": -0.49, "HSE06-D3(BJ)": -0.39, "rev-vdW-DF2": -0.42, "RPBE": -0.33, "ωB97M-V": -0.46}, {"member": "one H₂O from the gas, which passes the proton on", "note": "Its own record lists a doubt.", "r²SCAN+rVV10": -0.49, "HSE06-D3(BJ)": -0.39, "rev-vdW-DF2": -0.42, "RPBE": -0.33, "ωB97M-V": -0.46}], "agreement": {"margin": 0.03, "all methods but RPBE": {"on_each_member's_sign": {"agree": 2, "disagree": 0}, "on_each_pair's_order": {"agree": 0, "disagree": 0, "too_close_to_tell": 1}}, "all methods": {"on_each_member's_sign": {"agree": 2, "disagree": 0}, "on_each_pair's_order": {"agree": 0, "disagree": 0, "too_close_to_tell": 1}}, "HSE06-D3(BJ) against r²SCAN+rVV10": {"on_each_member's_sign": {"agree": 2, "disagree": 0}, "on_each_pair's_order": {"agree": 0, "disagree": 0, "too_close_to_tell": 1}, "mean_difference": 0.1, "mean_absolute_difference_as_percent_of_the_mean_size": 20.4, "mean_absolute_difference_in_changes_between_members_as_percent_of_their_mean_size": null}, "rev-vdW-DF2 against r²SCAN+rVV10": {"on_each_member's_sign": {"agree": 2, "disagree": 0}, "on_each_pair's_order": {"agree": 0, "disagree": 0, "too_close_to_tell": 1}, "mean_difference": 0.07, "mean_absolute_difference_as_percent_of_the_mean_size": 14.3, "mean_absolute_difference_in_changes_between_members_as_percent_of_their_mean_size": null}, "ωB97M-V against r²SCAN+rVV10": {"on_each_member's_sign": {"agree": 2, "disagree": 0}, "on_each_pair's_order": {"agree": 0, "disagree": 0, "too_close_to_tell": 1}, "mean_difference": 0.03, "mean_absolute_difference_as_percent_of_the_mean_size": 6.1, "mean_absolute_difference_in_changes_between_members_as_percent_of_their_mean_size": null}, "RPBE against r²SCAN+rVV10": {"on_each_member's_sign": {"agree": 2, "disagree": 0}, "on_each_pair's_order": {"agree": 0, "disagree": 0, "too_close_to_tell": 1}, "mean_difference": 0.16, "mean_absolute_difference_as_percent_of_the_mean_size": 32.7, "mean_absolute_difference_in_changes_between_members_as_percent_of_their_mean_size": null}}}]}